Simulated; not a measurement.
{"formula": "Ca3Ni2P3", "space_group": "Cmcm", "property": "orbital make-up of the electronic states", "method": {"name": "r²SCAN, with Löwdin's projections of the states", "program": "our DFT code", "known_error": "In our tests on 61 crystals, our DFT code and VASP agreed within 0.05 eV on a centre and 1 point on a share nine times in ten, but another choice of orbitals often changes a share by 10 to 60% of itself, and typically moves a centre by 0.1 eV, or by 0.3 for an early metal's d and 0.7 for a metal's p."}, "notes": ["Our DFT code projects the states on free atoms' orbitals, made orthogonal by Löwdin's method, and our own script averages over energy, so counts and shares are approximate.", "A shell's centre is the mean energy of the middle 80% of its filled states, over all its element's atoms, and its marks are the means around their 10% and 90% points. Its count includes its share of the bonds, so a formally empty shell has one too.", "Energies are from the Fermi level, and states are counted down to −12 eV, or −17 for P 3p. A shell may have gaps between its marks, so its centre is a mean and needn't be a level. Weight in a distant band can pull a mark far out, and the centre too.", "Densities of states are of both spins, and are converged to about 5%, except beside narrow peaks and in dips. Those at the Fermi level are averaged over about 0.1 eV, so beside a steep edge they take in its tail.", "The rest of the states lies in shells that aren't named, such as most elements' outer s, or in no orbital, as between the atoms. Most metals' empty p shells aren't projected on, so their neighbours' counts and shares take in part of that weight.", "The empty d shell of Ca is projected on for the shares, and not for the counts.", "The d shell of Ca is wide enough to take in part of the neighbours' states, so its weight at the Fermi level can be too high."], "caution": "The crystal's structure or ground state is in some doubt; see the notes after the results.", "values": {"filled_shells": {"Ni 3d": {"electrons_per_atom": 8.9, "centre_eV": -2.07, "lower_mark_eV": -3.8, "upper_mark_eV": -0.8}, "P 3p": {"electrons_per_atom": 4.4, "centre_eV": -3.24, "lower_mark_eV": -5.2, "upper_mark_eV": -0.8}}, "states_at_the_fermi_level_per_eV_per_atom": 0.45, "mean_states_per_eV_per_atom_in_ranges_from_the_fermi_level": {"−1.5 to 0 eV": 0.75, "−0.3 to 0 eV": 0.49, "0 to 0.3 eV": 0.39, "0 to 1.5 eV": 0.32}, "shares_at_the_fermi_level_percent": {"Ni 3d": 38, "P 3p": 37, "Ca 3d": 17, "the rest": 7}, "states_at_the_fermi_level_per_eV_per_atom_of_its_element": {"Ca 3d": 0.21, "Ni 3d": 0.68, "P 3p": 0.44}}, "structure": {"cell": {"a": 3.986, "b": 10.695, "c": 13.656}, "sites": [["Ca", "4c", 0, 0.1456, 0.25], ["Ca", "8f", 0, 0.4242, 0.1054], ["Ni", "8f", 0, 0.2768, 0.5931], ["P", "4c", 0, 0.8365, 0.25], ["P", "8f", 0, 0.1482, 0.0449]], "relaxed_in": "r²SCAN", "starting_structure": "a calculated one from the Alexandria database"}, "ground_state": {"method": "r²SCAN", "program": "our DFT code", "energy_above_hull_meV_per_atom": 98, "magnetic_order": "none"}, "notes_on_the_results": {"notes": ["Within 1.5 eV of the Fermi level the density of states, per eV and atom and averaged over about 0.1 eV, is highest (1.24) at −1.35 eV. It stays above half of that from −2.33 to −0.38 eV, which reaches beyond those 1.5 eV. Within 1.5 eV of the Fermi level it is lowest (0.20) at +1.20 eV.", "The remaining notes are on the crystal's structure and ground state.", "Another structure of this formula, one from Alexandria in space group Cmcm too but with its atoms arranged differently, lies 36 meV per atom below the crystal."]}, "run_times": {"this_property": ["Our DFT code, r²SCAN single point with density of states, 2 runs (16 atoms, 300 k-points, 1,620-point k-mesh for the density of states): 70 to 89 s each on 16 vCPUs (Intel Xeon).", "Of these, the runs added for the analysis of the shells (methods run: r²SCAN) used 19 vCPU-minutes.", "Of these, the runs added for the analysis of the Fermi level (methods run: r²SCAN) used 24 vCPU-minutes.", "A calculation may also rest on runs that weren't added for it."]}}